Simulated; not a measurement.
{"material": "Fm-3m ScAs(100) on Pm-3m TbHg(110)", "family": "joints between two conductors", "design": {"substrate": "TbHg", "film": "ScAs", "fit": 1}, "method": "One abrupt interface between two stoichiometric slabs in vacuum, at 0 K, with the film strained to the substrate. Indices are on the axes of each space group's standard setting. Each crystal was relaxed beforehand in r²SCAN+rVV10 in VASP. The learned potential PET-MAD ranked its faces and endings, and with D3 chose the arrangement, and but for magnetic metals and some other magnets set the film's thinning and inner displacements and each slab's far face, which DFT holds as they are. r²SCAN+rVV10 in our DFT code (PAW, 480 eV, dipole correction) relaxed up to 6 Å on each side of the interface, and the same atoms of each slab alone, for up to three pairs of endings. The values are those of the pair with the highest work of separation less the cost of its two cuts, which is the potential's less what the bare slabs gain in DFT.", "check_against_measurements": {"summary": "The works were compared with published values for 30 pairs. The 6 pairs of solid elements, whose values rest on estimated surface energies, were 0.27 J/m² off (root mean square), but the 24 of a metal on a carbide, nitride or boride, mostly measured as liquid drops and then raised by 28% (the median by which the solid metals' calculated surface energies exceed their liquids' measured surface tensions), were 1.3 J/m² too high on average, and their differences hardly beat predicting none (1.15 against 1.26 J/m²). The work functions of 41 faces, nearly all of elements, were 0.31 eV off, and 0.11 eV too low on average. Works between other compounds, and the distance, are unchecked. About a fifth of the library was added after this comparison: most of its magnets, ordered alloys and semimetals, every crystal of over 24 atoms, and those with Pr, Nd or a noble gas.", "properties": {"work of separation": {"bar": "missed, with an error in a change of 1.18 J/m², against a bar of 0.45 and 1.44 for predicting no change", "least_change_taken_as_resolved": "1.45 J/m²"}, "contact potential": {"bar": "missed, with an error in a change of 0.41 eV, against a bar of 0.30 and 0.82 for predicting no change", "least_change_taken_as_resolved": "0.45 eV"}}}, "known_limit": "Where our DFT code holds a lanthanide's 4f shell in the core, it uses pslibrary's PAW files with an added f projector. That projector was set by agreement with VASP, so a repeat in VASP isn't wholly independent.", "warnings": ["The 4f electrons of Tb are held in the core, as for a trivalent atom, by pslibrary's PAW files with an added f projector that was set by agreement with VASP.", "Nothing tests how far the two crystals would react in time, or whether this interface could be grown. Other faces, endings or oxygen contents can give very different values."], "caution": "Some of these results are doubtful; see the notes after them.", "substrate": {"formula": "TbHg", "space_group": "Pm-3m", "lattice_lengths_A": [3.695, 3.695, 3.695], "face": "(110)", "cells_in_the_ending": 1, "outer_planes_before_relaxing": "TbHg, TbHg at 2.6 Å", "on_the_relaxed_bare_face": "each element's outermost atom lies at a depth of 0.0 Å for Tb and 0.1 Å for Hg", "bare_work_function_eV": 3.74}, "film": {"formula": "ScAs", "space_group": "Fm-3m", "lattice_lengths_A": [5.47, 5.47, 5.47], "face": "(100)", "cells_in_the_ending": 1, "outer_planes_before_relaxing": "ScAs, ScAs at 2.7 Å", "on_the_relaxed_bare_face": "each element's outermost atom lies at a depth of 0.0 Å for As and 0.2 Å for Sc", "note": "The lattice lengths are the unstrained crystal's, and the bare levels the strained film's.", "bare_work_function_eV": 4.36}, "fit": "4 cells of ScAs(100) on 3 of TbHg(110), with [001] along [1-10], in 57.9 Å² and 70 atoms; the film is strained by +1.3% and −4.5% in the plane and +0.8% along its normal", "values": {"work_of_separation_J_per_m2": 1.55, "shortest_distance_across_A": 2.88, "contact_potential_eV": 0.62}, "standard_errors": {}, "definitions": {"work_of_separation_J_per_m2": "The energy to part the interface into two relaxed slabs, with the film still strained.", "shortest_distance_across_A": "The shortest distance between an atom of the substrate and one of the film.", "contact_potential_eV": "The film's work function less the substrate's, on the bare faces that join."}, "search": ["the learned potential PET-MAD, with D3's dispersion, relaxed 32 placings, and has a work of separation of 1.71 J/m² for this one", "TbHg ends, before relaxing and in one cell of its face, in TbHg, TbHg at 2.6 Å", "ScAs ends, before relaxing and in one cell of its face, in ScAs, ScAs at 2.7 Å", "the potential has no spin, and was given Y in place of Tb"], "other_endings": [], "bonding": "shortest distance across 2.88 Å (As–Tb, the film's atom first); contacts within 1.17 times their covalent radii and 0.7 Å of both atoms' shortest: As–Tb 8.6 per nm² at 2.88–3.15 Å, Sc–Hg 5.2 per nm² at 3.18–3.35 Å, Sc–Tb 8.6 per nm² at 3.32–3.62 Å", "structure": {"cell_A": [[0.0, 5.225, 0.0], [-11.084, 0.0, 0.0], [0.0, 0.0, 38.4]], "symbols": "Tb Hg Tb Hg Tb Hg Tb Hg Tb Hg Tb Hg Tb Hg Tb Hg Tb Hg Tb Hg Tb Hg Tb Hg Tb Hg Tb Hg Tb Hg Sc As Sc As Sc As Sc As Sc As Sc As Sc As Sc As Sc As Sc As Sc As Sc As Sc As Sc As Sc As Sc As Sc As Sc As Sc As Sc As", "substrate_atoms": 30, "positions_from_the_learned_potential_A": [[-7.39, 5.21, 7.12], [-5.55, 2.6, 7.09], [-7.39, 2.6, 9.72], [-5.54, 5.22, 9.7], [-7.39, 0.0, 12.33], [-5.54, 2.61, 12.33], [-7.37, 2.63, 14.91], [-5.54, 0.03, 14.92], [-7.47, 0.08, 17.55], [-5.6, 2.66, 17.51], [-3.7, 5.21, 7.12], [-1.85, 2.6, 7.09], [-3.69, 2.6, 9.72], [-1.85, 5.22, 9.7], [-3.69, 0.0, 12.33], [-1.85, 2.61, 12.33], [-3.69, 2.61, 15.03], [-1.85, 0.04, 14.93], [-3.7, 5.08, 17.6], [-1.77, 2.68, 17.51], [-0.0, 5.21, 7.12], [-9.24, 2.6, 7.09], [-11.08, 2.6, 9.72], [-9.24, 5.22, 9.7], [0.0, 0.0, 12.33], [-9.24, 2.61, 12.33], [-0.01, 2.63, 14.91], [-9.23, 5.22, 14.89], [-11.02, 0.08, 17.55], [-9.24, 2.63, 17.38], [-9.25, 1.46, 31.11], [-9.25, 4.07, 31.31], [-9.25, 4.07, 28.48], [-9.25, 1.45, 28.46], [-9.25, 1.45, 25.73], [-9.25, 4.06, 25.73], [-9.25, 4.09, 22.99], [-9.25, 1.47, 22.97], [-9.25, 1.54, 20.32], [-9.25, 4.17, 19.88], [-3.71, 1.46, 31.11], [-3.7, 4.07, 31.31], [-3.7, 4.07, 28.48], [-3.71, 1.45, 28.46], [-3.7, 1.45, 25.73], [-3.7, 4.06, 25.73], [-3.7, 4.09, 23.02], [-3.71, 1.47, 23.04], [-3.71, 1.54, 20.46], [-3.71, 4.15, 20.3], [-0.94, 4.07, 31.11], [-0.93, 1.46, 31.31], [-0.93, 1.45, 28.48], [-0.94, 4.07, 28.46], [-0.93, 4.06, 25.73], [-0.93, 1.45, 25.73], [-0.92, 1.43, 22.98], [-0.91, 4.05, 23.01], [-1.0, 3.98, 20.4], [-0.96, 1.37, 20.06], [-6.48, 4.07, 31.11], [-6.48, 1.46, 31.31], [-6.48, 1.45, 28.48], [-6.48, 4.07, 28.46], [-6.47, 4.06, 25.73], [-6.47, 1.45, 25.73], [-6.49, 1.43, 22.98], [-6.5, 4.05, 23.01], [-6.42, 3.98, 20.41], [-6.45, 1.37, 20.06]], "relaxed_positions_A": [[-7.39, 5.21, 7.12], [-5.55, 2.6, 7.09], [-7.39, 2.6, 9.72], [-5.54, 5.22, 9.7], [-7.39, 0.0, 12.33], [-5.54, 2.61, 12.33], [-7.37, 2.64, 14.88], [-5.55, 0.01, 14.94], [-7.46, 0.06, 17.54], [-5.58, 2.63, 17.45], [-3.7, 5.21, 7.12], [-1.85, 2.6, 7.09], [-3.69, 2.6, 9.72], [-1.85, 5.22, 9.7], [-3.69, 0.0, 12.33], [-1.85, 2.61, 12.33], [-3.7, 2.58, 14.97], [-1.84, 0.01, 14.94], [-3.7, 5.06, 17.54], [-1.8, 2.63, 17.45], [-0.0, 5.21, 7.12], [-9.24, 2.6, 7.09], [-11.08, 2.6, 9.72], [-9.24, 5.22, 9.7], [0.0, 0.0, 12.33], [-9.24, 2.61, 12.33], [-0.02, 2.64, 14.88], [-9.24, 5.26, 14.87], [-11.02, 0.06, 17.54], [-9.24, 2.62, 17.33], [-9.25, 1.46, 31.13], [-9.25, 4.07, 31.33], [-9.25, 4.07, 28.51], [-9.25, 1.46, 28.48], [-9.25, 1.46, 25.75], [-9.25, 4.07, 25.75], [-9.25, 4.08, 23.02], [-9.25, 1.47, 22.98], [-9.25, 1.54, 20.33], [-9.24, 4.17, 19.88], [-3.71, 1.46, 31.13], [-3.7, 4.07, 31.33], [-3.7, 4.07, 28.51], [-3.71, 1.46, 28.48], [-3.7, 1.46, 25.75], [-3.7, 4.07, 25.75], [-3.7, 4.09, 23.05], [-3.7, 1.48, 23.05], [-3.7, 1.55, 20.45], [-3.7, 4.16, 20.28], [-0.94, 4.08, 31.13], [-0.93, 1.46, 31.33], [-0.93, 1.46, 28.51], [-0.94, 4.07, 28.48], [-0.93, 4.07, 25.75], [-0.93, 1.46, 25.75], [-0.92, 1.44, 23.02], [-0.92, 4.05, 23.02], [-1.0, 3.99, 20.41], [-0.94, 1.37, 20.09], [-6.48, 4.08, 31.13], [-6.48, 1.46, 31.33], [-6.48, 1.46, 28.51], [-6.48, 4.07, 28.48], [-6.48, 4.07, 25.75], [-6.48, 1.46, 25.75], [-6.49, 1.44, 23.02], [-6.49, 4.05, 23.02], [-6.41, 3.99, 20.41], [-6.46, 1.37, 20.09]], "largest_force_eV_per_A": 0.015}, "notes_on_the_results": {"warnings": ["ScAs has few states at its Fermi level, which its faces, strain or doping can therefore move, and it's calculated without spin–orbit coupling."]}, "run_times": ["structure search with the learned potential PET-MAD and D3 (70 atoms): 72 s on 16 vCPUs (AMD EPYC).", "r²SCAN+rVV10 relaxation of a slab in our DFT code, 3 runs (30 to 70 atoms): 38 to 207 s each on 16 vCPUs (Intel Xeon).", "r²SCAN+rVV10 single point of a slab in our DFT code (70 atoms): 462 s on 60 vCPUs (Intel Xeon).", "r²SCAN+rVV10 single point of a slab in our DFT code, 2 runs (30 to 40 atoms): 123 to 139 s each on 16 vCPUs (Intel Xeon)."]}